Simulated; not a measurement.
{"formula": "CsLuNiSe3", "space_group": "P2_1/m", "property": "relaxed structure and formation energy", "method": {"name": "r²SCAN+rVV10", "program": "dft"}, "notes": ["A learned potential took the relaxation's first steps, and DFT finished it. No distortion of lower symmetry was looked for, except any that an order of spins or orbitals brings, so the crystal may be unstable against one.", "The hull is built from a list of measured and predicted phases of these elements, in the same method. Most of those were relaxed by a learned potential and then loosely by DFT, which in a few left the potential's cell as it was.", "In our tests the cohesive energies of 22 transition metals missed by 0.4 eV per atom on average, and a compound carries its elements' errors in proportion.", "A label such as Se1 counts that element's sites, in the structure's order.", "Our list of phases has no other structure of this formula, so none was compared.", "Its gap is called direct or indirect in the zone of the magnetic cell, which is twice as large as the crystal's primitive cell and folds its bands.", "r²SCAN's large moments can open a gap in a chalcogenide or pnictide of Fe, Co or Ni that is really a metal, as FeSe is, though a real gap may also be over twice as wide.", "r²SCAN+rVV10 can choose the wrong magnetic order, or give one to a crystal that really has none."], "caution": "Some of these results are doubtful; see the notes after them.", "structure": {"cell": {"a": 9.582, "b": 4.031, "c": 9.793, "beta": 112.38}, "sites": [["Cs", "2e", 0.2119, 0.25, 0.2433], ["Lu", "2e", 0.6688, 0.25, 0.1367], ["Ni", "2e", 0.0772, 0.25, 0.594], ["Se", "2e", 0.1259, 0.25, 0.8529], ["Se", "2e", 0.5214, 0.25, 0.8352], ["Se", "2e", 0.816, 0.25, 0.4528]], "relaxed_in": "r²SCAN+rVV10", "before_relaxation": {"source": "a calculated one from the Open Quantum Materials Database", "space_group": "P2_1/m", "cell": {"a": 9.613, "b": 4.051, "c": 10.075, "beta": 112.87}, "sites": [["Cs", "2e", 0.2128, 0.25, 0.2478], ["Lu", "2e", 0.6687, 0.25, 0.1385], ["Ni", "2e", 0.0766, 0.25, 0.5962], ["Se", "2e", 0.1256, 0.25, 0.8505], ["Se", "2e", 0.5262, 0.25, 0.841], ["Se", "2e", 0.8175, 0.25, 0.4499]]}}, "values": {"formation_energy_eV_per_atom": -1.382, "energy_above_hull_meV_per_atom": 53, "cohesive_energy_eV_per_atom": 4.45, "band_gap_eV": 0.1, "gap_is_direct": false, "least_direct_gap_eV": 0.28, "density_g_per_cm3": 5.73, "volume_Å3_per_atom": 29.15, "magnetic_order": "antiferromagnetic", "kind_of_order_is_decided_in_this_method": true, "net_moment_μB_per_formula_unit": 0.0, "dimensions_of_bonding": 3, "is_polar": false, "nearest_neighbours_Å": {"Ni–Se": 2.35, "Lu–Se": 2.75, "Cs–Se": 3.56}, "neighbours": {"Cs": "7 Se at 3.56 to 3.69 Å", "Lu": "6 Se at 2.75 to 2.87 Å [LuSe₆ octahedron, angles 85 to 96°]", "Ni": "4 Se (1 at 2.35, 2 at 2.38 and 1 at 2.40 Å) and 2 Ni at 2.75 Å [NiSe₄ tetrahedron, angles 106 to 116°]", "Se1": "1 Ni at 2.40 Å, 2 Lu at 2.79 Å and 3 Cs (1 at 3.59 and 2 at 3.62 Å)", "Se2": "3 Lu (1 at 2.75 and 2 at 2.80 Å) and 2 Cs at 3.56 Å", "Se3": "3 Ni (1 at 2.35 and 2 at 2.38 Å), 1 Lu at 2.87 Å and 2 Cs at 3.69 Å"}, "shortest_distances_of_other_pairs_Å": {"Lu–Ni": 3.47, "Lu–Lu": 3.89}, "lowest_mixture_of_other_formulas": [{"formula": "CsLuSe2", "space_group": "P6_3/mmc", "share_of_atoms": 0.667, "formation_energy_eV_per_atom": -1.973, "structure_is_by_analogy": true}, {"formula": "NiSe", "space_group": "P6_3/mmc", "share_of_atoms": 0.333, "formation_energy_eV_per_atom": -0.36, "structure_is_from": "the Materials Project"}], "energy_above_that_mixture_meV_per_atom": 53}, "notes_on_the_results": {"notes": ["Through its 6 Se, Lu shares edges with 4 Lu and 2 Ni, and a corner with 1 Ni. Through its 4 Se, Ni shares edges with 2 Lu and 2 Ni, and corners with 1 Lu and 2 Ni (Ni–Se–Ni 116°). That count leaves out Cs.", "The formation energy is relative to bcc Cs, hcp Lu (ferromagnetic in r²SCAN+rVV10, unlike the real metal; the moments lower that metal by about 25 meV per Lu atom), ferromagnetic fcc Ni and trigonal Se.", "In its magnetic order, a distortion strains the crystal by up to 0.7% and shifts atoms by up to 0.03 Å, which is averaged out in the structure that is given."], "on_the_method": {"known_error": "On compounds with a large volume per atom in our tests, it missed measured formation enthalpies by 0.06 eV per atom and volumes by 1.7% on average. Its competing phases and elements may have used any of our builds. Put on one zero, their energies agreed within 0.13 meV per atom in nine of ten, but about one magnetic run in fifty ended in another state."}}, "run_times": {"relaxation_and_ground_state": ["The learned potential PET-OMat, first guess at the structure, which DFT may not use (12 atoms): 9 s on 4 vCPUs (AMD EPYC).", "r²SCAN+rVV10 single point (12 atoms, 32 k-points, spin-polarised): 45 s on 4 vCPUs (Intel Xeon).", "r²SCAN+rVV10 single point, 18 runs: from 10 s (12 atoms, 100 k-points, spin-polarised, light settings) to 2.5 min (24 atoms, 160 k-points, spin-polarised) on 16 vCPUs, summing to 13 min.", "r²SCAN+rVV10 relaxation, 2 runs (spin-polarised, 5 steps): 36 s (12 atoms, 120 k-points) and 2.4 min (24 atoms, 60 k-points) on 16 vCPUs (Intel Xeon).", "r²SCAN+rVV10 single point with band energies, 3 runs (24 atoms, 160 k-points, spin-polarised): from 2.8 min (bands at 30 k-points) to 4.5 min (bands at 140 k-points) on 16 vCPUs (Intel Xeon), summing to 11 min.", "Together these used 7.4 vCPU-hours."]}}